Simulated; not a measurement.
{"formula": "Rb4Ce3NpS8", "space_group": "R-3m", "property": "a calculation that gave no result", "of": {"calculation": "a fit to the energies of spin orders", "settings": {"transition": "Curie"}}, "method": {"name": "a fit to the energies of spin orders, for the crystal as relaxed in r²SCAN+rVV10", "program": "The DFT code for the ground state"}, "notes": ["The remaining notes are on the crystal's structure and ground state.", "r²SCAN leaves the 4f electron of trivalent Ce at the Fermi level, which can make an insulator a metal. A partly filled 4f shell has several states in r²SCAN, and a calculation can end in one that is up to 0.1 eV per atom above the lowest.", "A partly filled 5f shell has several states in r²SCAN, and a calculation can end in one that is up to 0.1 eV per atom above the lowest, with another gap and another ranking of the magnetic orders.", "The ground state's moments on neptunium are the spins alone, without the orbital moments that spin–orbit coupling brings. The real moments on neptunium, and their order, may be quite different, or they may vanish.", "r²SCAN puts the filled 5f levels of neptunium too high and the empty ones too low, so the real gap may be much wider than r²SCAN's.", "r²SCAN+rVV10 can choose the wrong magnetic order, or give one to a crystal that really has none."], "caution": "The crystal's structure or ground state is in some doubt; see the notes after the results.", "structure": {"cell": {"a": 8.454, "c": 22.779}, "sites": [["Rb", "3a", 0, 0, 0], ["Rb", "9e", 0.5, 0, 0], ["Ce", "9d", 0.5, 0, 0.5], ["Np", "3b", 0, 0, 0.5], ["S", "6c", 0, 0, 0.2333], ["S", "18h", 0.165, 0.835, 0.5659]], "relaxed_in": "r²SCAN+rVV10", "starting_structure": "a calculated one from the Alexandria database"}, "ground_state": {"method": "r²SCAN+rVV10", "program": "dft", "energy_above_hull_meV_per_atom": 0, "magnetic_order": "ferromagnetic", "kind_of_order_is_decided_in_this_method": false}, "notes_on_the_results": {"notes": ["The calculation in r²SCAN+rVV10 gave no ordering temperature. The couplings were to be fitted to the energies of collinear orders. 14 runs were made, in cells of up to 32 atoms, of which 5 are left out, for moments that changed their sizes or directions. The k-meshes have 24 to 50 points. That leaves too few to fix the couplings, so there are no values. Spins that turn over or change size with their order don't follow a Heisenberg model.", "The remaining notes are on the crystal's structure and ground state.", "The magnetic order is undecided, since the lowest states are too close to rank with confidence.", "The gap depends on the order: in r²SCAN+rVV10 and on the same k-points, another state, with opposed spins and no net moment, has a gap that is 0.07 eV wider."]}, "run_times": {"this_calculation": ["r²SCAN+rVV10 single point, 15 runs (spin-polarised): from 72 s (16 atoms, 50 k-points) to 36 min (32 atoms, 24 k-points) on 16 vCPUs, summing to 3.9 h.", "r²SCAN+rVV10 single point, with its SCF unconverged (32 atoms, 24 k-points, spin-polarised): 6.4 min on 16 vCPUs (Intel Xeon).", "Together these used 64 vCPU-hours."]}}